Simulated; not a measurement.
{"formula": "Pb2TiO(SeO3)2ClF", "space_group": "P2_1", "property": "refractive index and optical absorption", "method": {"name": "r²SCAN by independent particles, moved to HSE06's gap, without excitons, local fields, phonons or spin–orbit coupling", "program": "dft", "known_error": "In our tests on 54 crystals with direct gaps over 1.2 eV, it missed the refractive index measured below the gap by 3% on average, while Abbe numbers were about a quarter too high, and absorption near the edge was often only half the measured."}, "notes": ["If p, d or f levels of Pb form a band edge, spin–orbit coupling mixes them, which can brighten a weak or forbidden transition, though not one that parity forbids, and can shrink the spread between polarisations.", "The onsets share the error of HSE06's gap. In our tests on 25 oxides of early transition metals to which it gave 2 to 4 eV, HSE06 missed the measured gap, mostly an edge of absorption, by 0.4 eV on average, and was usually too wide.", "In our tests on five halides of Tl or Pb, HSE06's gap with the coupling was 0.4 to 1.0 eV narrower than the measured one.", "Coordinates of k are in the reciprocal axes of the conventional cell.", "The remaining notes are on the crystal's structure and ground state.", "The gap in r²SCAN is typically 20 to 30% too narrow, by our tests."], "structure": {"cell": {"a": 8.363, "b": 5.38, "c": 10.792, "beta": 111.65}, "sites": [["Pb", "2a", 0.1668, 0, 0.1889], ["Pb", "2a", 0.2944, 0.5405, 0.5033], ["Ti", "2a", 0.3492, 0.5441, 0.9555], ["Se", "2a", 0.125, 0.0386, 0.8073], ["Se", "2a", 0.4902, 0.5451, 0.278], ["Cl", "2a", 0.1238, 0.0624, 0.4465], ["O", "2a", 0.0886, 0.5904, 0.2651], ["O", "2a", 0.1228, 0.7686, 0.892], ["O", "2a", 0.1689, 0.2599, 0.9312], ["O", "2a", 0.3246, 0.6095, 0.1293], ["O", "2a", 0.4169, 0.2965, 0.337], ["O", "2a", 0.4414, 0.7715, 0.3701], ["O", "2a", 0.4714, 0.8382, 0.9637], ["F", "2a", 0.3241, 0.4824, 0.7772]], "relaxed_in": "r²SCAN", "starting_structure": "a measured one from the Crystallography Open Database"}, "values": {"refractive_index_at_long_wavelengths": 2.04, "electronic_permittivity": 4.16, "refractive_index_at_589_nm": 2.1, "refractive_index_at_589_nm_by_polarisation": {"at 30° from a": 2.01, "at 52° from c": 2.1, "along b": 2.18}, "birefringence_at_long_wavelengths": 0.149, "birefringence_at_589_nm": 0.166, "abbe_number": 25, "onset_of_direct_absorption_at_1_per_μm_eV": 4.05, "onset_above_band_gap_eV": 0.31, "onset_of_direct_absorption_at_10_per_μm_eV": 4.76, "direct_absorption_at_589_nm_per_μm": 0, "efficiency_of_an_ideal_solar_cell_0.5_μm_thick_by_direct_absorption_percent": 0.1}, "ground_state": {"method": "r²SCAN", "program": "dft", "energy_above_hull_meV_per_atom": 0, "magnetic_order": "none"}, "notes_on_the_results": {"notes": ["Every transition is moved up by 0.98 eV, which makes the least direct gap 3.82 eV, as in HSE06. The band gap in HSE06 is 3.74 eV, and without phonons nothing is absorbed between the two.", "The transition across r²SCAN's least direct gap, at the zone-boundary point k = (0, 0, 0.5), is forbidden or nearly so: its Kane energy 2|p|²/m is under 0.01 eV. The first transition at that point whose mean Kane energy is 1 eV or more lies 2.08 eV higher.", "Some polarisation reaches 1 per μm at 3.90 eV, and at 4.24 eV all of them do, a spread of 0.33 eV. The first polarisation lies at 44° from a and the last at 26° from c, 87° apart. In between, the strongest absorption falls back to 0.99 per μm, at 3.99 eV.", "Up to 11 eV, the mean ε₂, smoothed, has a peak of 6.6 at 8.0 eV."]}, "run_times": {"this_property": ["HSE06 single point with band energies (28 atoms, 30 k-points, bands at 7 k-points): 1.9 min on 16 vCPUs (AMD EPYC).", "r²SCAN single point with independent-particle optics, 2 runs (28 atoms, 36 k-points): 72 s (1 k-point for the optics, 57 empty bands) and 16 min (103 empty bands) on 4 vCPUs (AMD EPYC).", "Together these used 97 vCPU-minutes."]}}